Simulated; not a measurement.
{"formula": "Ba8Zr3Sb4O24", "space_group": "I4/mmm", "property": "band gap under pressure", "method": {"name": "r²SCAN, from cells of slightly less and more volume with the shape and atoms relaxed, at 0 K", "program": "dft", "known_error": "In our tests of r²SCAN on nine mostly stiff crystals without moments, the gap's dE/d ln V was on average 1.0 eV from the measured one and its dE/dP 7 meV per GPa, though a soft crystal's error per GPa can be many times that."}, "notes": ["The slopes leave out spin–orbit coupling, which can change them.", "The remaining notes are on the crystal's structure and ground state.", "The gap in r²SCAN is typically 20 to 30% too narrow, by our tests."], "structure": {"cell": {"a": 8.278, "c": 16.678}, "sites": [["Ba", "16m", 0.2332, 0.2332, 0.3819], ["Zr", "2a", 0, 0, 0], ["Zr", "4d", 0, 0.5, 0.25], ["Sb", "4c", 0, 0.5, 0], ["Sb", "4e", 0, 0, 0.2426], ["O", "4e", 0, 0, 0.1251], ["O", "4e", 0, 0, 0.3576], ["O", "8g", 0, 0.5, 0.1237], ["O", "8i", 0.2528, 0, 0], ["O", "8j", 0.2295, 0.5, 0], ["O", "16n", 0, 0.2458, 0.2438]], "relaxed_in": "r²SCAN", "starting_structure": "a calculated one from the Materials Project"}, "values": {"gap_slope_with_pressure_meV_per_GPa": 59.5, "gap_slope_with_log_volume_eV": -8.23, "least_direct_gap_slope_with_log_volume_eV": null, "hydrostatic_bulk_modulus_GPa": 138}, "ground_state": {"method": "r²SCAN", "program": "dft", "energy_above_hull_meV_per_atom": 0, "band_gap_eV": 4.01, "band_gap_with_spin_orbit_eV": 4.02, "magnetic_order": "none"}, "notes_on_the_results": {"notes": ["With 2% less and more volume (steps of 0.02 in ln V), and the shape and atoms relaxed, the pressure changes by +2.89 and −2.64 GPa, which is a bulk modulus of 138 GPa. Each 1% of volume changes a by 0.33% and c by 0.35%.", "The r²SCAN gap changes by +167 meV when squeezed and by −163 meV when stretched, so dE/d ln V is −8.23 eV and dE/dP is 59.5 meV per GPa.", "The least direct gap is given no slope, since the cell folds the bands of a smaller one."]}, "run_times": {"this_property": ["r²SCAN relaxation in a fixed cell, 5 runs (39 atoms, 75 k-points): from 13 s (1 step) to 31 s (6 steps) on 16 vCPUs (AMD EPYC), summing to 1.9 min.", "r²SCAN single point with band energies, 3 runs (39 atoms, 16 k-points, bands at 15 k-points): 11 to 14 s each on 16 vCPUs (AMD EPYC), summing to 37 s.", "Together these used 40 vCPU-minutes."]}}